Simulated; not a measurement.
{"formula": "Mn3OF5", "space_group": "P-1", "property": "electric field gradients and quadrupole couplings", "method": {"name": "r²SCAN+U (U = 1.7 eV on Mn)", "program": "dft", "known_error": "In our tests on 74 crystals, none a known magnet or with a U, 83 quadrupole couplings lay typically 10% from the measured ones, but small ones can be far off, and in four salts with nearly degenerate d orbitals Fe's Mössbauer splittings were mostly 1.6 to 3 times too large."}, "notes": ["The gradients are for atoms at rest. Vzz is the tensor's principal value of largest size. A coupling is the size of eQVzz/h, for the isotope's tabulated quadrupole moment Q (Stone, IAEA, INDC(NDS)-0833, 2021). A site's number counts its element's sites in the structure's order.", "The gradients are those of the magnetic state, whose order, uneven filling of the orbitals or slight distortion can give a site a gradient or an asymmetry that the structure's symmetry forbids. Where it makes a site's atoms differ, the largest is given. An NQR line leaves out the hyperfine field of that order, which would split it.", "The remaining notes are on the crystal's structure and ground state.", "In our tests on five chlorides and bromides, the gap in r²SCAN with a U was up to 1.5 eV too narrow. We have tested no fluoride, whose gap may be several eV too narrow.", "r²SCAN+U can choose the wrong magnetic order, or give one to a crystal that really has none."], "caution": "Some of these results are doubtful; see the notes after them.", "structure": {"cell": {"a": 4.797, "b": 5.658, "c": 8.112, "alpha": 87.64, "beta": 89.32, "gamma": 86.64}, "sites": [["Mn", "1a", 0, 0, 0], ["Mn", "1e", 0.5, 0.5, 0], ["Mn", "2i", 0.0004, 0.3363, 0.6637], ["Mn", "2i", 0.4625, 0.8522, 0.6908], ["O", "2i", 0.2871, 0.781, 0.9196], ["F", "2i", 0.1775, 0.9768, 0.2306], ["F", "2i", 0.1898, 0.6418, 0.5697], ["F", "2i", 0.2144, 0.2786, 0.8941], ["F", "2i", 0.315, 0.4696, 0.221], ["F", "2i", 0.3199, 0.1494, 0.549]], "relaxed_in": "r²SCAN+U (U = 1.7 eV on Mn)", "starting_structure": "a calculated one from the Materials Project"}, "values": {"sites": {"Mn1": {"Vzz_1e21_V_per_m2": 0.77, "asymmetry": 0.6, "Vzz_axis": "at 67° to its shortest bond (to O)", "isotope": "55Mn", "quadrupole_coupling_size_MHz": 6.17, "highest_NQR_line_MHz": 1.74}, "Mn2": {"Vzz_1e21_V_per_m2": 2.31, "asymmetry": 0.16, "Vzz_axis": "at 44° to its shortest bond (to O)", "isotope": "55Mn", "quadrupole_coupling_size_MHz": 18.4, "highest_NQR_line_MHz": 5.5}, "Mn3": {"Vzz_1e21_V_per_m2": -2.85, "asymmetry": 0.96, "Vzz_axis": "at 20° to its shortest bond (to F)", "isotope": "55Mn", "quadrupole_coupling_size_MHz": 22.8, "highest_NQR_line_MHz": 6.06}, "Mn4": {"Vzz_1e21_V_per_m2": 3.95, "asymmetry": 0.94, "Vzz_axis": "at 67° to its shortest bond (to O)", "isotope": "55Mn", "quadrupole_coupling_size_MHz": 31.5, "highest_NQR_line_MHz": 8.41}, "O": {"Vzz_1e21_V_per_m2": -9.69, "asymmetry": 0.46, "isotope": "17O", "quadrupole_coupling_size_MHz": 6.0, "highest_NQR_line_MHz": 1.73}, "F1": {"Vzz_1e21_V_per_m2": -6.79, "asymmetry": 0.45}, "F2": {"Vzz_1e21_V_per_m2": -6.09, "asymmetry": 0.55}, "F3": {"Vzz_1e21_V_per_m2": -6.96, "asymmetry": 0.57}, "F4": {"Vzz_1e21_V_per_m2": -6.51, "asymmetry": 0.7}, "F5": {"Vzz_1e21_V_per_m2": -5.67, "asymmetry": 0.48}}}, "ground_state": {"method": "r²SCAN+U", "program": "dft", "energy_above_hull_meV_per_atom": 42, "magnetic_order": "ferrimagnetic"}, "notes_on_the_results": {"notes": ["By Löwdin's projections, Mn2's d orbitals hold 4.98 electrons, and dxy + dx²−y² − (dxz + dyz)/2 − dz² is +0.18, with z along the axis of Vzz; Mn3's d orbitals hold 5.20 electrons, and dxy + dx²−y² − (dxz + dyz)/2 − dz² is −0.01, with z along the axis of Vzz; Mn4's d orbitals hold 5.16 electrons, and dxy + dx²−y² − (dxz + dyz)/2 − dz² is +0.02, with z along the axis of Vzz. These counts move charge from anions to cations, so they compare only between sites with like neighbours, and to about 0.03 electron. A positive imbalance makes Vzz more positive, but uneven p orbitals, which aren't counted, often outweigh it.", "Where the asymmetry is near 1, Vzz's sign and axis say little.", "The remaining notes are on the crystal's structure and ground state.", "Another structure of this formula, one from the Materials Project in space group C2/m, lies 21 meV per atom below the crystal.", "The electrons with a U may settle in several states, and this is the lowest that a search found in this cell."]}, "run_times": {"this_property": ["r²SCAN+U single point with electric field gradients (18 atoms, 192 k-points, spin-polarised): 33 s on 16 vCPUs (AMD EPYC).", "r²SCAN+U single point (18 atoms, 192 k-points, spin-polarised): 44 s on 16 vCPUs (AMD EPYC).", "Together these used 21 vCPU-minutes."]}}